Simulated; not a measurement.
{"formula": "Rb3TlMn2Br8", "space_group": "P-3m1", "property": "relaxed structure and formation energy", "method": {"name": "r²SCAN+U+rVV10 (U = 1.7 eV on Mn)", "program": "our DFT code", "known_error": "On oxides and halides with a U in our tests, it missed measured formation enthalpies by 0.03 eV per atom and volumes by 2% on average. Its competing phases and elements may have used any of our builds. Put on one zero, their energies agreed within 0.13 meV per atom in nine of ten, but about one magnetic run in fifty ended in another state."}, "notes": ["A learned potential took the relaxation's first steps, and DFT finished it. No distortion of lower symmetry was looked for, except any that an order of spins or orbitals brings, so the crystal may be unstable against one.", "The values with spin–orbit coupling rest on a further run, with no atom moved and the spins started along c. All the others leave it out. In our tests on six compounds, our DFT code and VASP differed by 0.01 eV per atom on average in the coupling's effect on the formation energy.", "The hull is built from a list of measured and predicted phases of these elements, in the same method. Most of those were relaxed by a learned potential and then loosely by DFT, which in a few left the potential's cell as it was.", "The energies of the metals with a U, and of O₂, F₂ and Cl₂, each have a shift that is fitted to measured formation enthalpies.", "A label such as Rb1 counts that element's sites, in the structure's order.", "The formation energy is relative to bcc Rb, hcp Tl, Mn's fitted energy and solid Br₂.", "Our list of phases has no other structure of this formula, so none was compared.", "In our tests on five chlorides and bromides, the gap in r²SCAN with a U was up to 1.5 eV too narrow.", "With spin–orbit coupling a gap in r²SCAN+U+rVV10 is usually too narrow, so it needn't be nearer the real one than the gap without.", "r²SCAN+U+rVV10 can choose the wrong magnetic order, or give one to a crystal that really has none."], "structure": {"cell": {"a": 7.913, "c": 9.783}, "sites": [["Rb", "1a", 0, 0, 0], ["Rb", "2d", "1/3", "2/3", 0.4091], ["Tl", "1b", 0, 0, 0.5], ["Mn", "2d", "1/3", "2/3", 0.8281], ["Br", "2d", "1/3", "2/3", 0.0768], ["Br", "6i", 0.17, 0.83, 0.7109]], "relaxed_in": "r²SCAN+U+rVV10 (U = 1.7 eV on Mn)", "before_relaxation": {"source": "a calculated one from the Alexandria database", "space_group": "P-3m1", "cell": {"a": 8.261, "c": 9.816}, "sites": [["Rb", "1a", 0, 0, 0], ["Rb", "2d", "1/3", "2/3", 0.3978], ["Tl", "1b", 0, 0, 0.5], ["Mn", "2d", "1/3", "2/3", 0.8143], ["Br", "2d", "1/3", "2/3", 0.0611], ["Br", "6i", 0.1742, 0.8258, 0.705]]}}, "values": {"formation_energy_eV_per_atom": -1.458, "energy_above_hull_meV_per_atom": 96, "band_gap_eV": 3.9, "gap_is_direct": false, "least_direct_gap_eV": 3.95, "density_g_per_cm3": 3.79, "volume_Å3_per_atom": 37.89, "magnetic_order": "antiferromagnetic", "kind_of_order_is_decided_in_this_method": true, "net_moment_μB_per_formula_unit": 0.0, "formation_energy_with_spin_orbit_eV_per_atom": -1.444, "band_gap_with_spin_orbit_eV": 3.65, "dimensions_of_bonding": 3, "is_polar": false, "nearest_neighbours_Å": {"Mn–Br": 2.43, "Tl–Br": 3.11, "Rb–Br": 3.25}, "neighbours": {"Rb1": "6 Br at 3.67 Å", "Rb2": "10 Br (1 at 3.25, 3 at 3.70 and 6 at 4.13 Å) and 1 Mn at 4.10 Å", "Tl": "6 Br at 3.11 Å [TlBr₆ octahedron, angles 81 to 99°]", "Mn": "4 Br (1 at 2.43 and 3 at 2.51 Å) [MnBr₄ tetrahedron, angles 101 to 117°]", "Br1": "1 Mn at 2.43 Å and 1 Rb at 3.25 Å", "Br2": "1 Mn at 2.51 Å, 1 Tl at 3.11 Å (Mn–Br–Tl 166°) and 4 Rb (1 at 3.67, 1 at 3.70 and 2 at 4.13 Å)"}, "lowest_mixture_of_other_formulas": [{"formula": "RbMnBr3", "space_group": "Pnma", "share_of_atoms": 0.595, "formation_energy_eV_per_atom": -1.585, "structure_is_by_analogy": true}, {"formula": "Rb4MnBr6", "space_group": "R-3c", "share_of_atoms": 0.262, "formation_energy_eV_per_atom": -1.812, "structure_is_by_analogy": true}, {"formula": "TlBr", "space_group": "Pm-3m", "share_of_atoms": 0.143, "formation_energy_eV_per_atom": -0.954, "structure_is_from": "the Materials Project"}], "energy_above_that_mixture_meV_per_atom": 96}, "notes_on_the_results": {"notes": ["Through its 6 Br, Tl shares corners with 6 Mn. Through its 4 Br, Mn shares corners with 3 Tl. That count leaves out Rb.", "Occupations of the d shells' natural orbitals, out of 1 for each spin, with U = 1.7 eV on Mn: Mn, majority 1.00 × 2, 0.99 × 3 and minority 0.08 × 3, 0.03 × 2.", "The band gap is indirect, from K to a point near k = (0.44, 0, 0.19). At their nearest, the two edges' k-points lie 0.30 Å⁻¹ apart. The least direct gap lies at M. Here k is in the reciprocal axes of the conventional cell."]}, "run_times": {"relaxation_and_ground_state": ["The learned potential PET-OMat, first guess at the structure, which DFT may not use (14 atoms): 10 s on 4 vCPUs (AMD EPYC).", "Our DFT code, r²SCAN+U+rVV10 single point, 5 runs (14 atoms, spin-polarised): from 20 s (18 k-points, light settings) to 29 s (18 k-points) on 4 vCPUs (Intel Xeon), summing to 2.0 min.", "Our DFT code, r²SCAN+U+rVV10 single point, 6 runs (28 atoms, spin-polarised, light settings): from 10 s (9 k-points) to 29 s (18 k-points) on 16 vCPUs (Intel Xeon), summing to 1.8 min.", "Our DFT code, r²SCAN+U+rVV10 relaxation, 3 runs (14 atoms, spin-polarised): from 16 s (18 k-points, 8 steps) to 28 s (100 k-points, 2 steps) on 16 vCPUs (Intel Xeon), summing to 67 s.", "Our DFT code, r²SCAN+U+rVV10 single point with band energies, 4 runs (14 atoms, spin-polarised): from 14 s (18 k-points, bands at 11 k-points) to 68 s (100 k-points, bands at 35 k-points) on 16 vCPUs (Intel Xeon), summing to 2.5 min.", "Our DFT code, r²SCAN+U+rVV10+SOC single point with band energies, 2 runs (14 atoms, 18 k-points): 28 s (with a search for the band edges over many further k-points) and 43 s (bands at 11 k-points) on 16 vCPUs (Intel Xeon).", "Together these used 1.9 vCPU-hours."]}}